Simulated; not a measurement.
{"formula": "KIrF6", "space_group": "R-3", "property": "surface energy and band edges", "of": {"face": "(0 2 -2 1)", "termination": "F, with half a plane of K at 0.33 Å and F at 1.26 Å beneath it as cut"}, "method": {"name": "r²SCAN on a slab, with HSE06 for the band edges that are marked so", "program": "dft", "known_error": "Magnets with a gap are untested, and on ten faces of other crystals ionisation energies were on average 0.8 eV too low in r²SCAN and 0.4 eV off in HSE06, and up to 1.7 and 1.1 too low."}, "notes": ["The slab was started in the crystal's magnetic order, and no other was tried at the face.", "The band edges are the crystal's own, and leave out the face's states in the gap.", "The moments are sizes, for each element's outermost atoms, however deep those lie. Each is within a sphere whose radius is about 0.4 of its atom's shortest bond, so a change in that bond at the face changes the value by that alone.", "The cut isn't flat, but goes round some atoms.", "The cut breaks 20.3 K–F (2.83 to 3.02 Å) bonds per nm², for the two new faces together.", "The slab's atoms weren't shaken in DFT, so any distortion that orders the orbitals at the face may have been missed. In our tests with a U on six faces whose ions have a choice of orbitals, shaking lowered two surface energies, by 12 and 23%.", "The slab is bare and stoichiometric. A learned potential (PET-OMat) chose its cut and starting positions, from which r²SCAN relaxed it, with its middle held. A reconstruction may have been missed.", "The values leave out spin–orbit coupling.", "The remaining notes are on the crystal's structure and ground state.", "The magnetic orders were compared without spin–orbit coupling, which is strong on Ir, and can change which is lowest.", "r²SCAN can choose the wrong magnetic order, or give one to a crystal that really has none."], "caution": "The crystal's structure or ground state is in some doubt; see the notes after the results.", "structure": {"cell": {"a": 7.437, "c": 7.307}, "sites": [["K", "3a", 0, 0, 0], ["Ir", "3b", 0, 0, 0.5], ["F", "18f", 0.0632, 0.2295, 0.6524]], "relaxed_in": "r²SCAN", "starting_structure": "a calculated one from the Materials Cloud three-dimensional crystals database, as copied in the data set Massive Atomic Diversity", "slab": {"atoms": 96, "thickness_A": 17.8, "surface_cell": {"a": 6.53, "b": 12.25, "gamma": 80.2}}}, "values": {"surface_energy_J_per_m2": 0.18, "ionisation_energy_eV": 6.95, "electron_affinity_eV": 6.47, "ionisation_energy_hse06_eV": 8.33, "electron_affinity_hse06_eV": 6.34, "gap_at_face_eV": 0.15, "filled_surface_states_above_valence_top_eV": 0.33, "tensile_surface_stress_averaged_over_directions_N_per_m": 0.1, "outer_atoms_move_out_from_slab_middle_A": {"F": 0.06}, "moment_within_spheres_of_topmost_atoms_μB": {"Ir": 0.88}, "their_moment_within_spheres_in_the_crystal_μB": {"Ir": 0.9}}, "ground_state": {"method": "r²SCAN", "program": "dft", "energy_above_hull_meV_per_atom": 0, "magnetic_order": "antiferromagnetic"}, "notes_on_the_results": {"notes": ["The remaining notes are on the crystal's structure and ground state.", "In its magnetic order, a distortion strains the crystal by up to 1.6% and shifts atoms by up to 0.04 Å, which is averaged out in the structure that is given.", "Without a U, the gap in r²SCAN of a compound with moments on an open d shell can be several times too narrow.", "By the formula's charges, its Ir has four 5d electrons, and in an octahedron spin–orbit coupling usually leaves such an ion with no moment (J = 0). So the real crystal may well have no moments on Ir, and no order of them. In our tests K₂OsBr₆ and Ba₂YIrO₆ kept their moments even with the coupling, though both are really non-magnetic (Warzanowski et al., doi:10.1103/PhysRevB.108.125120, 2023; and Hammerath et al., arXiv:1707.06027, 2017)."]}, "run_times": {"this_property": ["The learned potential PET-OMat, first guess at the structure, which DFT may not use (16 atoms): 12 s on 4 vCPUs (AMD EPYC).", "The learned potential PET-OMat, screening and relaxations of candidate slabs, 3 runs (at most 96 atoms): from 87 s (1 face) to 8.6 min (14 faces) on 16 vCPUs (AMD EPYC), summing to 12 min.", "r²SCAN relaxation in a fixed cell, 6 runs (spin-polarised, cell with vacuum): from 1.9 min (32 atoms, 20 k-points, 8 steps) to 9.0 min (96 atoms, 8 k-points, 12 steps) on 16 vCPUs (AMD EPYC), summing to 24 min.", "r²SCAN single point, 12 runs (spin-polarised): from 13 s (16 atoms, 150 k-points) to 5.8 min (96 atoms, 15 k-points, cell with vacuum) on 16 vCPUs (AMD EPYC), summing to 20 min.", "r²SCAN single point with band energies, 4 runs (spin-polarised): from 11 s (16 atoms, 90 k-points, bands at 1 k-point) to 7.2 min (96 atoms, 15 k-points, bands at 17 k-points, cell with vacuum) on 16 vCPUs (AMD EPYC), summing to 15 min.", "r²SCAN single point with band energies (16 atoms, 36 k-points, bands at 1 k-point, spin-polarised): 8 s on 4 vCPUs (AMD EPYC).", "HSE06 single point with band energies (16 atoms, 36 k-points, bands at 3 k-points, spin-polarised): 34 s on 16 vCPUs (AMD EPYC).", "HSE06 single point, 3 runs (spin-polarised, cell with vacuum): from 3.0 min (32 atoms, 12 k-points) to 8.6 min (64 atoms, 6 k-points) on 16 vCPUs (AMD EPYC), summing to 15 min.", "Together these used 23 vCPU-hours.", "These runs were for 3 cuts of its faces together."]}}